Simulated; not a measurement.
{"series": "Ions by the loss of OH2 from MCl5(OH2), in the gas", "what_changes": "the central atom, M", "about": "These values are gathered from the members' own records, and the series may have further members that aren't given here. A pair of members is compared in the methods that have both. The methods disagree on it if two put it in opposite orders, each by more than any stated margin, and it's otherwise too close to tell if one is within that margin. Signs are counted likewise. A percentage is null where the mean size is within the margin. Agreement between methods doesn't show that they're right.", "quantities": [{"quantity": "the threshold at 0 K of dissociative ionisation, in eV", "methods_and_checks": ["A threshold is the least energy that an electron has to bring for the parts at rest, with no barrier or resonance calculated, and a negative one means that the step gives out energy. Single points in PySCF, in a triple-zeta basis with diffuse functions (quadruple zeta for CCSD(T)), on ωB97X-D3(BJ) structures, with a shared spin–orbit shift and, unless the value is vertical, zero-point energy. A member may never have been made. Each ion has the lowest form that any start reached. Other isomers weren't searched for, and may lie lower. The check that follows covers only the members that are marked as within it. On 16 measured thresholds of dissociative ionisation (of halomethanes, three hydrides and three carbonyls), ωB97M-V is off by a mean of 0.25 eV (2.1%), which passes the limit of 3% that was set beforehand, as do its trends."], "members": [{"member": "e⁻ + NbCl5(OH2) → NbCl5⁺ + H2O + 2 e⁻", "ωB97M-V": 10.86, "PBE0-D3(BJ)": 10.63, "r²SCAN-D4": 10.64, "B2GP-PLYP-D3(BJ)": 10.78, "CCSD(T)": 10.87}, {"member": "e⁻ + TaCl5(OH2) → TaCl5⁺ + H2O + 2 e⁻", "ωB97M-V": 11.04, "PBE0-D3(BJ)": 10.8, "r²SCAN-D4": 10.79, "B2GP-PLYP-D3(BJ)": 10.97, "CCSD(T)": 11.06}, {"member": "e⁻ + WCl5(OH2) → WCl5⁺ + H2O + 2 e⁻", "note": "ωB97M-V lies 0.33 eV outside the other functionals' range for this value, so the main value is unsure. In smaller compounds of transition metals where it did so, CCSD(T) usually lay towards the others.", "ωB97M-V": 9.46, "PBE0-D3(BJ)": 9.14, "r²SCAN-D4": 8.96, "B2GP-PLYP-D3(BJ)": 9.02}], "agreement": {"margin": 0.05, "all methods": {"on_each_member's_sign": {"agree": 3, "disagree": 0}, "on_each_pair's_order": {"agree": 3, "disagree": 0}}, "PBE0-D3(BJ) against ωB97M-V": {"on_each_member's_sign": {"agree": 3, "disagree": 0}, "on_each_pair's_order": {"agree": 3, "disagree": 0}, "mean_difference": -0.263, "mean_absolute_difference_as_percent_of_the_mean_size": 2.5, "mean_absolute_difference_in_changes_between_members_as_percent_of_their_mean_size": 5.7}, "r²SCAN-D4 against ωB97M-V": {"on_each_member's_sign": {"agree": 3, "disagree": 0}, "on_each_pair's_order": {"agree": 3, "disagree": 0}, "mean_difference": -0.323, "mean_absolute_difference_as_percent_of_the_mean_size": 3.1, "mean_absolute_difference_in_changes_between_members_as_percent_of_their_mean_size": 17.7}, "B2GP-PLYP-D3(BJ) against ωB97M-V": {"on_each_member's_sign": {"agree": 3, "disagree": 0}, "on_each_pair's_order": {"agree": 3, "disagree": 0}, "mean_difference": -0.197, "mean_absolute_difference_as_percent_of_the_mean_size": 1.9, "mean_absolute_difference_in_changes_between_members_as_percent_of_their_mean_size": 23.4}, "CCSD(T) against ωB97M-V": {"on_each_member's_sign": {"agree": 2, "disagree": 0}, "on_each_pair's_order": {"agree": 1, "disagree": 0}, "mean_difference": 0.015, "mean_absolute_difference_as_percent_of_the_mean_size": 0.1, "mean_absolute_difference_in_changes_between_members_as_percent_of_their_mean_size": 5.6}}}, {"quantity": "the threshold at 0 K of dissociative attachment, with the electron on what remains, in eV", "methods_and_checks": ["A threshold is the least energy that an electron has to bring for the parts at rest, with no barrier or resonance calculated, and a negative one means that the step gives out energy. Single points in PySCF, in a triple-zeta basis with diffuse functions (quadruple zeta for CCSD(T)), on ωB97X-D3(BJ) structures, with a shared spin–orbit shift and, unless the value is vertical, zero-point energy. A member may never have been made. Each ion has the lowest form that any start reached. Other isomers weren't searched for, and may lie lower. Thresholds of attachment aren't checked against measurements."], "members": [{"member": "e⁻ + NbCl5(OH2) → NbCl5⁻ + H2O", "ωB97M-V": -2.76, "PBE0-D3(BJ)": -2.56, "r²SCAN-D4": -2.32, "B2GP-PLYP-D3(BJ)": -2.44, "CCSD(T)": -2.58}, {"member": "e⁻ + TaCl5(OH2) → TaCl5⁻ + H2O", "ωB97M-V": -1.98, "PBE0-D3(BJ)": -1.82, "r²SCAN-D4": -1.63, "B2GP-PLYP-D3(BJ)": -1.74, "CCSD(T)": -1.86}, {"member": "e⁻ + WCl5(OH2) → WCl5⁻ + H2O", "ωB97M-V": -2.93, "PBE0-D3(BJ)": -2.71, "r²SCAN-D4": -2.49, "B2GP-PLYP-D3(BJ)": -2.65}], "agreement": {"margin": 0.05, "all methods": {"on_each_member's_sign": {"agree": 3, "disagree": 0}, "on_each_pair's_order": {"agree": 3, "disagree": 0}}, "PBE0-D3(BJ) against ωB97M-V": {"on_each_member's_sign": {"agree": 3, "disagree": 0}, "on_each_pair's_order": {"agree": 3, "disagree": 0}, "mean_difference": 0.193, "mean_absolute_difference_as_percent_of_the_mean_size": 7.6, "mean_absolute_difference_in_changes_between_members_as_percent_of_their_mean_size": 6.3}, "r²SCAN-D4 against ωB97M-V": {"on_each_member's_sign": {"agree": 3, "disagree": 0}, "on_each_pair's_order": {"agree": 3, "disagree": 0}, "mean_difference": 0.41, "mean_absolute_difference_as_percent_of_the_mean_size": 16.0, "mean_absolute_difference_in_changes_between_members_as_percent_of_their_mean_size": 9.5}, "B2GP-PLYP-D3(BJ) against ωB97M-V": {"on_each_member's_sign": {"agree": 3, "disagree": 0}, "on_each_pair's_order": {"agree": 3, "disagree": 0}, "mean_difference": 0.28, "mean_absolute_difference_as_percent_of_the_mean_size": 11.0, "mean_absolute_difference_in_changes_between_members_as_percent_of_their_mean_size": 8.4}, "CCSD(T) against ωB97M-V": {"on_each_member's_sign": {"agree": 2, "disagree": 0}, "on_each_pair's_order": {"agree": 1, "disagree": 0}, "mean_difference": 0.15, "mean_absolute_difference_as_percent_of_the_mean_size": 6.3, "mean_absolute_difference_in_changes_between_members_as_percent_of_their_mean_size": 7.7}}}]}